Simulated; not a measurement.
{"formula": "Ni2HfGe", "space_group": "P6_3/mmc", "property": "relaxed structure and formation energy", "method": {"name": "r²SCAN", "program": "dft", "known_error": "On alloys and other crystals with few anions or none in our tests, it missed measured formation enthalpies by 0.05 eV per atom and volumes by 1.5% on average. Its competing phases and elements may have used any of our builds. Put on one zero, their energies agreed within 0.13 meV per atom in nine of ten, but about one magnetic run in fifty ended in another state."}, "notes": ["A learned potential took the relaxation's first steps, and DFT finished it. No distortion of lower symmetry was looked for, except any that an order of spins or orbitals brings, so the crystal may be unstable against one.", "The values with spin–orbit coupling rest on a further run, with no atom moved. All the others leave it out.", "The hull is built from a list of measured and predicted phases of these elements, in the same method. Most of those were relaxed by a learned potential and then loosely by DFT, which in a few left the potential's cell as it was.", "In our tests the cohesive energies of 22 transition metals missed by 0.4 eV per atom on average, and a compound carries its elements' errors in proportion.", "The states at the Fermi level are averaged over about 0.1 eV.", "The formation energy is relative to ferromagnetic fcc Ni, hcp Hf and diamond Ge.", "This is the lowest state found from eight collinear starts."], "values": {"formation_energy_eV_per_atom": -0.624, "energy_above_hull_meV_per_atom": 26, "cohesive_energy_eV_per_atom": 5.51, "band_gap_eV": 0.0, "states_at_fermi_level_per_eV_per_atom": 0.73, "unenhanced_sommerfeld_coefficient_mJ_per_K2_per_mol_of_atoms": 1.73, "density_g_per_cm3": 10.93, "volume_Å3_per_atom": 14.0, "magnetic_order": "none", "formation_energy_with_spin_orbit_eV_per_atom": -0.625, "band_gap_with_spin_orbit_eV": 0.0, "states_at_fermi_level_with_spin_orbit_per_eV_per_atom": 0.74, "dimensions_of_bonding": 3, "is_polar": false, "nearest_neighbours_Å": {"Ni–Ge": 2.42, "Ni–Hf": 2.67}, "neighbours": {"Ni": "3 Ge at 2.42 Å, 4 Ni (1 at 2.64 and 3 at 2.70 Å) and 4 Hf (3 at 2.67 and 1 at 2.70 Å)", "Hf": "8 Ni (6 at 2.67 and 2 at 2.70 Å) and 6 Ge at 3.07 Å", "Ge": "6 Ni at 2.42 Å and 6 Hf at 3.07 Å"}, "lowest_mixture_of_other_formulas": [{"formula": "Hf6Ni16Ge7", "space_group": "Fm-3m", "share_of_atoms": 0.604, "formation_energy_eV_per_atom": -0.592, "structure_is_from": "the Materials Project"}, {"formula": "HfNiGe", "space_group": "F-43m", "share_of_atoms": 0.312, "formation_energy_eV_per_atom": -0.802, "structure_is_by_analogy": true}, {"formula": "HfNi3", "space_group": "R-3m", "share_of_atoms": 0.083, "formation_energy_eV_per_atom": -0.498, "structure_is_from": "the Materials Project"}], "energy_above_that_mixture_meV_per_atom": 26}, "structure": {"cell": {"a": 4.013, "c": 8.029}, "sites": [["Ni", "4f", "1/3", "2/3", 0.5858], ["Hf", "2c", "1/3", "2/3", 0.25], ["Ge", "2a", 0, 0, 0]], "relaxed_in": "r²SCAN", "before_relaxation": {"source": "a guess, made by putting other elements into a known structure and scaling its cell", "space_group": "P6_3/mmc", "cell": {"a": 4.046, "c": 8.106}, "sites": [["Ni", "4f", "1/3", "2/3", 0.5854], ["Hf", "2c", "1/3", "2/3", 0.25], ["Ge", "2a", 0, 0, 0]]}}, "notes_on_the_results": {"notes": ["Another structure of this formula, one from Alexandria in space group Cmcm, lies 44 meV per atom above the crystal."]}, "run_times": {"relaxation_and_ground_state": ["The learned potential PET-OMat, first guess at the structure, which DFT may not use (8 atoms): 7 s on 4 vCPUs (AMD EPYC).", "r²SCAN single point, 11 runs (8 atoms): from 7 s (405 k-points, light settings) to 53 s (864 k-points, spin-polarised) on 4 vCPUs, summing to 4.3 min.", "r²SCAN single point, 2 runs (16 atoms, 250 k-points, spin-polarised, light settings): 12 to 28 s each on 16 vCPUs.", "r²SCAN relaxation, 2 runs (8 atoms, 405 k-points, spin-polarised, 5 steps): 12 to 32 s each on 16 vCPUs.", "r²SCAN single point with band energies (8 atoms, 500 k-points, bands at 158 k-points): 17 s on 4 vCPUs (AMD EPYC).", "r²SCAN single point with density of states (8 atoms, 196 k-points, 1,568-point k-mesh for the density of states): 18 s on 4 vCPUs (Intel Xeon).", "r²SCAN+SOC single point with density of states (8 atoms, 196 k-points, 1,568-point k-mesh for the density of states): 17 s on 16 vCPUs (Intel Xeon).", "Together these used 47 vCPU-minutes."]}}